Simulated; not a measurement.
{"formula": "SrMg2Zn3", "space_group": "Cmcm", "property": "Bader charges", "method": {"name": "r²SCAN, with Bader's analysis of the density", "program": "our DFT code", "known_error": "In our tests on over 100 crystals, our DFT code's and VASP's mean charges of an element differed by 0.01 e in the median, and by about 0.3 e at most, in perchlorates, where our DFT code's match a calculation with all the electrons."}, "notes": ["Sites are numbered by element in the order of the structure's list, and are given only where an element's atoms differ by 0.05 e or more.", "A Bader charge is not an oxidation state: in a salt it's usually smaller, and in an alloy it also counts how the atoms share the space.", "Our own script averages the atoms' charges, and gives any maximum of the density on a bond between two like atoms of a non-metal or metalloid to those atoms.", "Electrons between the atoms, as in an electride, count as an atom's unless the density has a maximum there."], "structure": {"cell": {"a": 10.795, "b": 8.35, "c": 5.976}, "sites": [["Sr", "4c", 0, 0.1775, 0.25], ["Mg", "8e", 0.2924, 0, 0], ["Zn", "4c", 0, 0.5793, 0.25], ["Zn", "8g", 0.1598, 0.7894, 0.25]], "relaxed_in": "r²SCAN", "starting_structure": "a calculated one from the Alexandria database"}, "values": {"mean_charges_e": {"Sr": 1.37, "Mg": 1.4, "Zn": -1.39}, "charges_of_unlike_sites_e": {"Zn1": -1.28, "Zn2": -1.44}, "mean_basin_volumes_Å3": {"Sr": 22.0, "Mg": 8.1, "Zn": 32.2}}, "ground_state": {"method": "r²SCAN", "program": "our DFT code", "energy_above_hull_meV_per_atom": 32, "magnetic_order": "none"}, "run_times": {"this_property": ["Our DFT code, r²SCAN single point with Bader charges (12 atoms, 336 k-points): 15 s on 16 vCPUs (AMD EPYC)."]}}